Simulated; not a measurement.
{"formula": "Zr4V2In3C3", "space_group": "C2/c", "property": "orbital make-up of the electronic states", "method": {"name": "r²SCAN, with Löwdin's projections of the states", "program": "our DFT code", "known_error": "In our tests on 61 crystals, our DFT code and VASP agreed within 0.05 eV on a centre and 1 point on a share nine times in ten, but another choice of orbitals often changes a share by 10 to 60% of itself, and typically moves a centre by 0.1 eV, or by 0.3 for an early metal's d and 0.7 for a metal's p."}, "notes": ["Our DFT code projects the states on free atoms' orbitals, made orthogonal by Löwdin's method, and our own script averages over energy, so counts and shares are approximate.", "A shell's centre is the mean energy of the middle 80% of its filled states, over all its element's atoms, and its marks are the means around their 10% and 90% points. Its count includes its share of the bonds, so a formally empty shell has one too.", "Energies are from the Fermi level, and states are counted down to −17 eV. A shell may have gaps between its marks, so its centre is a mean and needn't be a level. Weight in a distant band can pull a mark far out, and the centre too.", "Densities of states are of both spins, and are converged to about 5%, except beside narrow peaks and in dips. Those at the Fermi level are averaged over about 0.1 eV, so beside a steep edge they take in its tail.", "The rest of the states lies in shells that aren't named, such as most elements' outer s, or in no orbital, as between the atoms. Most metals' empty p shells aren't projected on, so their neighbours' counts and shares take in part of that weight.", "These states are calculated without spin–orbit coupling, which would split In 5p."], "values": {"filled_shells": {"Zr 4d": {"electrons_per_atom": 3.0, "centre_eV": -2.75, "lower_mark_eV": null, "upper_mark_eV": -0.6}, "V 3d": {"electrons_per_atom": 3.8, "centre_eV": -2.19, "lower_mark_eV": -5.3, "upper_mark_eV": -0.5}, "In 5s": {"electrons_per_atom": 1.2, "centre_eV": -5.65, "lower_mark_eV": -8.4, "upper_mark_eV": -2.3}, "In 5p": {"electrons_per_atom": 2.2, "centre_eV": -2.84, "lower_mark_eV": null, "upper_mark_eV": -1.0}, "C 2p": {"electrons_per_atom": 3.3, "centre_eV": -3.77, "lower_mark_eV": -5.0, "upper_mark_eV": -2.7}}, "states_at_the_fermi_level_per_eV_per_atom": 0.42, "mean_states_per_eV_per_atom_in_ranges_from_the_fermi_level": {"−1.5 to 0 eV": 0.53, "−0.3 to 0 eV": 0.35, "0 to 0.3 eV": 0.48, "0 to 1.5 eV": 0.63}, "shares_at_the_fermi_level_percent": {"V 3d": 46, "Zr 4d": 39, "In 5p": 8, "C 2p": 3, "In 5s": 1, "the rest": 4}, "states_at_the_fermi_level_per_eV_per_atom_of_its_element": {"Zr 4d": 0.48, "V 3d": 1.16, "In 5s": 0.017, "In 5p": 0.13, "C 2p": 0.042}}, "structure": {"cell": {"a": 9.733, "b": 5.623, "c": 14.87, "beta": 102.71}, "sites": [["Zr", "8f", 0.1132, 0.0785, 0.0869], ["Zr", "8f", 0.218, 0.0855, 0.413], ["V", "8f", 0.062, 0.4147, 0.9305], ["In", "4e", 0, 0.8876, 0.25], ["In", "8f", 0.153, 0.4295, 0.2482], ["C", "4c", 0.25, 0.25, 0], ["C", "8f", 0.0785, 0.2641, 0.5001]], "relaxed_in": "r²SCAN", "starting_structure": "a calculated one from the Open Quantum Materials Database"}, "ground_state": {"method": "r²SCAN", "program": "our DFT code", "energy_above_hull_meV_per_atom": 51, "magnetic_order": "none"}, "notes_on_the_results": {"notes": ["Part of Zr 4d lies far down, among the s bands, which pull its lower mark down to −7.6 eV, so that isn't given as a value.", "Part of In 5p lies far down, among the s bands, which pull its lower mark down to −7.0 eV, so that isn't given as a value.", "Within 1.5 eV of the Fermi level the density of states, per eV and atom and averaged over about 0.1 eV, is highest (0.95) at the lower end of that range. Within 1.5 eV of the Fermi level it is lowest (0.30) at −0.35 eV."]}, "run_times": {"this_property": ["Our DFT code, r²SCAN single point with density of states (24 atoms, 8×8×8 k-mesh, 14×14×14 k-mesh for the density of states): 13 min on 16 vCPUs (Intel Xeon)."]}}